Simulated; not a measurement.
{"formula": "Bi2Sn2Se5", "space_group": "P-3m1", "property": "large polarons", "method": {"name": "r²SCAN+rVV10, by Fröhlich's model and Feynman's solution of it, from the band masses, the Born charges and the vibrations at Γ, with the response to a field in r²SCAN", "program": "dft", "known_error": "In our tests on six simple semiconductors and halides, the electrons' coupling lay within 20% of the value that follows from measurements in five (listed by Devreese, arXiv:cond-mat/0004497) and was half of it in CuCl (whose measured phonon we took from memory), and holes, edges of d or f bands and compounds of Pb, Bi or Po weren't tested."}, "notes": ["Spin–orbit coupling is left out. Where an edge is made of the levels of Bi or Sn or Se, other than s levels, it can change that carrier's mass severalfold, and the other values change with the mass.", "Masses are in electron masses, at the polar phonons' energy from each band edge, and α is the Fröhlich coupling. The model leaves out short-range forces, which can trap a carrier whatever its α.", "Here k is in the reciprocal vectors of the cell that is given.", "The remaining notes are on the crystal's structure and ground state.", "Without spin–orbit coupling, the gap in r²SCAN+rVV10 of a compound of Pb, Bi or Po can be far wider than the real one, as it is in PbTe and Bi₂Te₃.", "With spin–orbit coupling a gap in r²SCAN+rVV10 is usually too narrow, so it needn't be nearer the real one than the gap without."], "caution": "Some of these results are doubtful; see the notes after them.", "structure": {"cell": {"a": 4.182, "c": 16.697}, "sites": [["Bi", "2c", 0, 0, 0.3261], ["Sn", "2d", "1/3", "2/3", 0.1061], ["Se", "1a", 0, 0, 0], ["Se", "2d", "1/3", "2/3", 0.4173], ["Se", "2d", "1/3", "2/3", 0.7904]], "relaxed_in": "r²SCAN+rVV10", "starting_structure": "a calculated one, made by putting other elements into a structure from the Materials Project or the Crystallography Open Database and relaxing it with the learned potential PET-OMat"}, "values": {"electron_frohlich_coupling": 0.494, "electron_polaron_binding_meV": 8.4, "electron_polaron_mass_m_e": 0.2, "hole_frohlich_coupling": null, "hole_polaron_binding_meV": null, "hole_polaron_mass_m_e": null, "mean_longitudinal_polar_phonon_meV": 17}, "ground_state": {"method": "r²SCAN+rVV10", "program": "dft", "energy_above_hull_meV_per_atom": 18, "magnetic_order": "none"}, "notes_on_the_results": {"notes": ["ε∞ is 21.82 and ε₀ is 165, and 1/ε∞ − 1/ε₀, as a mean over directions, is 0.0385. The longitudinal polar modes that screen most lie between 12 and 20 meV.", "Electrons, at Γ: the conductivity mass is 0.18, and α uses ⟨√m⟩² = 0.20. Summed over the polar modes, α is 0.49, and with a mean phonon of 17 meV the length √(ħ/2mω) is 33.5 Å. The polaron is bound by 8.4 meV, and its mass is 0.20. With the band's anisotropy, the coupling is taken to add to the polaron's mass as α = 0.55 would in a round band. By direction and band, the masses run from about 0.14 to 0.57 or more, so one mass stands for them only roughly.", "Holes, at a point near k = (0, 0.39, 0.41): the conductivity mass is 0.26, and α uses ⟨√m⟩² = 0.27. Summed over the polar modes, α is 0.56, and with a mean phonon of 17 meV the length √(ħ/2mω) is 28.5 Å. The polaron is bound by 9.8 meV, and its mass is 0.28. None of these numbers for the holes counts as a value, since in r²SCAN+rVV10 another valley at a point near k = (0, 0.07, 0.33), or a flat stretch of the band, lies within 0.05 eV of their edge, and the model leaves that out.", "With so narrow a calculated gap, ε∞ and a light band's mass can be far off, and the polarons' values with them.", "Spin–orbit coupling closes the gap in r²SCAN+rVV10, so these values, which leave it out, may be far off."]}, "run_times": {"this_property": ["r²SCAN+rVV10 finite-difference Γ-point phonons with their ground state, 2 runs (9 atoms): 73 s (225 k-points) and 3.3 min (784 k-points) on 16 vCPUs (AMD EPYC).", "r²SCAN DFPT permittivity and Born charges with their ground state (9 atoms, 225 k-points, 2,304-point k-mesh for the density and further k-points of its own for the field's response): 83 s on 16 vCPUs (AMD EPYC).", "r²SCAN+rVV10 single point with band energies, 2 runs (9 atoms, 144 k-points): 8 s (bands at 56 k-points) and 17 s (bands at 197 k-points) on 16 vCPUs (AMD EPYC).", "r²SCAN+rVV10 single point with band energies, 3 runs (9 atoms, 144 k-points): from 10 s (bands at 1 k-point) to 17 s (bands at 36 k-points) on 4 vCPUs (AMD EPYC), summing to 41 s.", "Together these used 1.7 vCPU-hours."]}}